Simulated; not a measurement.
{"formula": "Pd7InSb2", "space_group": "I4/mmm", "property": "relaxed structure and formation energy", "method": {"name": "r²SCAN", "program": "dft", "known_error": "On compounds other than oxides and halides in our tests, it missed measured formation enthalpies by 0.06 eV per atom and volumes by 1.6% on average. Its competing phases and elements may have used any of our builds. Put on one zero, their energies agreed within 0.13 meV per atom in nine of ten, but about one magnetic run in fifty ended in another state."}, "notes": ["A learned potential took the relaxation's first steps, and DFT finished it. No distortion of lower symmetry was looked for, except any that an order of spins or orbitals brings, so the crystal may be unstable against one.", "The values with spin–orbit coupling rest on a further run, with no atom moved. All the others leave it out.", "The hull is built from a list of measured and predicted phases of these elements, in the same method. Most of those were relaxed by a learned potential and then loosely by DFT, which in a few left the potential's cell as it was.", "In our tests the cohesive energies of 22 transition metals missed by 0.4 eV per atom on average, and a compound carries its elements' errors in proportion.", "The states at the Fermi level are averaged over about 0.1 eV.", "A label such as Pd1 counts that element's sites, in the structure's order.", "The formation energy is relative to fcc Pd (ferromagnetic in r²SCAN, unlike the real metal; the moments lower that metal by about 10 meV per Pd atom), tetragonal In and rhombohedral Sb.", "Our list of phases has no other structure of this formula, so none was compared."], "values": {"formation_energy_eV_per_atom": -0.461, "energy_above_hull_meV_per_atom": 31, "cohesive_energy_eV_per_atom": 4.08, "band_gap_eV": 0.0, "states_at_fermi_level_per_eV_per_atom": 0.29, "unenhanced_sommerfeld_coefficient_mJ_per_K2_per_mol_of_atoms": 0.69, "density_g_per_cm3": 10.23, "volume_Å3_per_atom": 17.92, "magnetic_order": "none", "formation_energy_with_spin_orbit_eV_per_atom": -0.455, "band_gap_with_spin_orbit_eV": 0.0, "states_at_fermi_level_with_spin_orbit_per_eV_per_atom": 0.29, "dimensions_of_bonding": 3, "is_polar": false, "nearest_neighbours_Å": {"Pd–Sb": 2.65, "Pd–In": 2.83, "Pd–Pd": 2.83}, "neighbours": {"Pd1": "8 Pd at 2.83 Å and 4 In at 2.85 Å [cuboctahedron]", "Pd2": "4 Sb at 2.70 Å and 4 Pd at 2.85 Å", "Pd3": "2 Sb at 2.65 Å, 6 Pd (2 at 2.83 and 4 at 2.85 Å) and 2 In at 2.83 Å", "In": "12 Pd (8 at 2.83 and 4 at 2.85 Å) [cuboctahedron]", "Sb": "8 Pd (4 at 2.65 and 4 at 2.70 Å) [cube]"}, "lowest_mixture_of_other_formulas": [{"formula": "Pd5InSb", "space_group": "P4/mmm", "share_of_atoms": 0.7, "formation_energy_eV_per_atom": -0.512, "structure_is_by_analogy": true}, {"formula": "Pd2Sb", "space_group": "Cmc2_1", "share_of_atoms": 0.3, "formation_energy_eV_per_atom": -0.446, "structure_is_from": "the Materials Project"}], "energy_above_that_mixture_meV_per_atom": 31}, "structure": {"cell": {"a": 4.037, "c": 21.987}, "sites": [["Pd", "2a", 0, 0, 0], ["Pd", "4d", 0, 0.5, 0.25], ["Pd", "8g", 0, 0.5, 0.0905], ["In", "2b", 0, 0, 0.5], ["Sb", "4e", 0, 0, 0.1685]], "relaxed_in": "r²SCAN", "before_relaxation": {"source": "a calculated one from the Alexandria database", "space_group": "I4/mmm", "cell": {"a": 4.086, "c": 22.023}, "sites": [["Pd", "2a", 0, 0, 0], ["Pd", "4d", 0, 0.5, 0.25], ["Pd", "8g", 0, 0.5, 0.0911], ["In", "2b", 0, 0, 0.5], ["Sb", "4e", 0, 0, 0.1687]]}}, "notes_on_the_results": {"notes": ["The relaxed crystal is itself among the listed phases, one from Alexandria.", "No lower state came from starting with parallel or opposed spins."]}, "run_times": {"relaxation_and_ground_state": ["The learned potential PET-MAD, first guess at the structure, which DFT may not use (10 atoms): 11 s on 4 vCPUs (AMD EPYC).", "r²SCAN single point, 10 runs: from 7 s (10 atoms, 243 k-points, light settings) to 3.1 min (20 atoms, 100 k-points, spin-polarised, light settings) on 4 vCPUs, summing to 5.8 min.", "r²SCAN single point (20 atoms, 100 k-points, spin-polarised, light settings): 3 s on one H100 GPU.", "r²SCAN relaxation (10 atoms, 243 k-points, 5 steps): 14 s on 4 vCPUs (AMD EPYC 9R45).", "r²SCAN single point with band energies (10 atoms, 256 k-points, bands at 119 k-points): 45 s on 4 vCPUs (Intel Xeon Platinum 8124M).", "r²SCAN single point with density of states (10 atoms, 147 k-points, 1,176-point k-mesh for the density of states): 29 s on 4 vCPUs (Intel Xeon Platinum 8488C).", "r²SCAN+SOC single point with density of states (10 atoms, 147 k-points, 1,176-point k-mesh for the density of states): 18 s on 16 vCPUs (AMD EPYC).", "Together these used 35 vCPU-minutes and 3 s of an H100."]}}